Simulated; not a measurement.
{"series": "dissociative adsorption, as the face changes (reaction: Zn(CH₃)₂(g) → ZnCH₃* + CH₃*; crystal: GaAs; cover of the other sites: none)", "what_changes": "the face", "about": "These values are gathered from the members' own records, and the series may have further members that aren't given here. A pair of members is compared in the methods that have both. The methods disagree on it if two put it in opposite orders, each by more than any stated margin, and it's otherwise too close to tell if one is within that margin. Signs are counted likewise. A percentage is null where the mean size is within the margin. Agreement between methods doesn't show that they're right.", "quantities": [{"quantity": "the barrier from the lowest earlier minimum on the surface to the saddle, in eV"}, {"quantity": "the largest rise on the whole way from the reactants to the products, any desorption included, in eV"}, {"quantity": "the saddle's energy from the gas, in eV"}, {"quantity": "the adsorption energy, in eV", "methods_and_checks": ["Plane-wave PAW DFT on slabs in the DFT code, with no zero-point terms. A learned potential proposed the structures, r²SCAN+rVV10 converged them, and any other method is a single point on those. This sort of step missed our check against measurements. Against 3 measured activation energies of hydrides' and HCl's sticking on Si(001) and Ge(001), with zero-point terms added and the lowest of our mechanisms for each, r²SCAN+rVV10 was off by 0.33 eV on average (98% of their mean size), and too low in each. On the same structures the error was 0.26 eV (77%) in HSE06-D3(BJ), 0.21 eV (62%) in rev-vdW-DF2, 0.19 eV (57%) in RPBE. An apparent activation energy of sticking is only a rough measure of the saddle's energy from the gas. RPBE has no dispersion term, so can put a state that dispersion binds, as it does a large adsorbed molecule, far too high. The methods' agreement is therefore also counted without it."], "members": [{"member": "(001)-c(4×4)α, at the two atoms of one dimer (bare Ga and bare As)", "note": "Its own record lists a doubt. Its reaction energy is for the product in which ZnCH₃ goes to the As atom and CH₃ to the Ga atom, and its other values are for a path on which ZnCH₃ goes to the Ga atom and CH₃ to the As atom.", "r²SCAN+rVV10": -0.47, "HSE06-D3(BJ)": -0.62, "rev-vdW-DF2": -0.33, "RPBE": 0.38}, {"member": "(001)-c(4×4)β, at the two atoms of one dimer (bare As and bare As)", "note": "Its own record lists a doubt. In its lowest product a fragment is also bonded to a further atom of the surface, and other members may have missed such a form.", "r²SCAN+rVV10": -0.51, "HSE06-D3(BJ)": -0.6, "rev-vdW-DF2": -0.39, "RPBE": 0.33}, {"member": "(001)-β2(2×4), at the two atoms of one dimer (bare As and bare As)", "note": "Its own record lists a doubt.", "r²SCAN+rVV10": -0.49, "HSE06-D3(BJ)": -0.57, "rev-vdW-DF2": -0.36, "RPBE": 0.31, "ωB97M-V": -0.48}, {"member": "(110), at two bonded surface atoms (bare Ga and bare As)", "note": "Its own record lists a doubt.", "r²SCAN+rVV10": -0.58, "HSE06-D3(BJ)": -0.66, "rev-vdW-DF2": -0.28, "RPBE": 0.38, "ωB97M-V": -0.5}, {"member": "(111)A-2×2, at two bonded surface atoms (bare Ga and bare As)", "note": "Its own record lists a doubt.", "r²SCAN+rVV10": -0.5, "HSE06-D3(BJ)": -0.59, "rev-vdW-DF2": -0.34, "RPBE": 0.26, "ωB97M-V": -0.52}, {"member": "(111)B-2×2, at two atoms of one trimer (bare As and bare As)", "note": "In its lowest product a fragment is also bonded to a further atom of the surface, and other members may have missed such a form.", "r²SCAN+rVV10": -0.37, "HSE06-D3(BJ)": -0.52, "rev-vdW-DF2": -0.25, "RPBE": 0.5}], "agreement": {"margin": 0.03, "all methods but RPBE": {"on_each_member's_sign": {"agree": 6, "disagree": 0}, "on_each_pair's_order": {"agree": 4, "disagree": 4, "too_close_to_tell": 7}}, "all methods": {"on_each_member's_sign": {"agree": 0, "disagree": 6}, "on_each_pair's_order": {"agree": 4, "disagree": 6, "too_close_to_tell": 5}}, "HSE06-D3(BJ) against r²SCAN+rVV10": {"on_each_member's_sign": {"agree": 6, "disagree": 0}, "on_each_pair's_order": {"agree": 9, "disagree": 0, "too_close_to_tell": 6}, "mean_difference": -0.107, "mean_absolute_difference_as_percent_of_the_mean_size": 21.9, "mean_absolute_difference_in_changes_between_members_as_percent_of_their_mean_size": 47.5}, "rev-vdW-DF2 against r²SCAN+rVV10": {"on_each_member's_sign": {"agree": 6, "disagree": 0}, "on_each_pair's_order": {"agree": 5, "disagree": 4, "too_close_to_tell": 6}, "mean_difference": 0.162, "mean_absolute_difference_as_percent_of_the_mean_size": 33.2, "mean_absolute_difference_in_changes_between_members_as_percent_of_their_mean_size": 87.3}, "ωB97M-V against r²SCAN+rVV10": {"on_each_member's_sign": {"agree": 3, "disagree": 0}, "on_each_pair's_order": {"agree": 0, "disagree": 0, "too_close_to_tell": 3}, "mean_difference": 0.0233, "mean_absolute_difference_as_percent_of_the_mean_size": 7.0, "mean_absolute_difference_in_changes_between_members_as_percent_of_their_mean_size": 111.1}, "RPBE against r²SCAN+rVV10": {"on_each_member's_sign": {"agree": 0, "disagree": 6}, "on_each_pair's_order": {"agree": 6, "disagree": 3, "too_close_to_tell": 6}, "mean_difference": 0.847, "mean_absolute_difference_as_percent_of_the_mean_size": 174.0, "mean_absolute_difference_in_changes_between_members_as_percent_of_their_mean_size": 103.4}}}, {"quantity": "the reaction energy, in eV", "methods_and_checks": ["Plane-wave PAW DFT on slabs in the DFT code, with no zero-point terms. A learned potential proposed the structures, r²SCAN+rVV10 converged them, and any other method is a single point on those. This sort of step missed our check against measurements. Against 3 measured activation energies of hydrides' and HCl's sticking on Si(001) and Ge(001), with zero-point terms added and the lowest of our mechanisms for each, r²SCAN+rVV10 was off by 0.33 eV on average (98% of their mean size), and too low in each. On the same structures the error was 0.26 eV (77%) in HSE06-D3(BJ), 0.21 eV (62%) in rev-vdW-DF2, 0.19 eV (57%) in RPBE. An apparent activation energy of sticking is only a rough measure of the saddle's energy from the gas. RPBE has no dispersion term, so can put a state that dispersion binds, as it does a large adsorbed molecule, far too high. The methods' agreement is therefore also counted without it."], "members": [{"member": "(001)-c(4×4)α, at the two atoms of one dimer (bare Ga and bare As)", "note": "Its own record lists a doubt. Its reaction energy is for the product in which ZnCH₃ goes to the As atom and CH₃ to the Ga atom, and its other values are for a path on which ZnCH₃ goes to the Ga atom and CH₃ to the As atom.", "r²SCAN+rVV10": -1.33, "HSE06-D3(BJ)": -1.52, "rev-vdW-DF2": -1.07, "RPBE": -0.52}, {"member": "(001)-c(4×4)β, at the two atoms of one dimer (bare As and bare As)", "note": "Its own record lists a doubt. In its lowest product a fragment is also bonded to a further atom of the surface, and other members may have missed such a form.", "r²SCAN+rVV10": -1.3, "HSE06-D3(BJ)": -1.53, "rev-vdW-DF2": -0.96, "RPBE": -0.23}, {"member": "(001)-β2(2×4), at the two atoms of one dimer (bare As and bare As)", "note": "Its own record lists a doubt.", "r²SCAN+rVV10": -1.07, "HSE06-D3(BJ)": -1.22, "rev-vdW-DF2": -0.74, "RPBE": -0.02, "ωB97M-V": -1.1}, {"member": "(110), at two bonded surface atoms (bare Ga and bare As)", "note": "Its own record lists a doubt.", "r²SCAN+rVV10": -1.38, "HSE06-D3(BJ)": -1.57, "rev-vdW-DF2": -1.08, "RPBE": -0.33, "ωB97M-V": -1.42}, {"member": "(111)A-2×2, at two bonded surface atoms (bare Ga and bare As)", "note": "Its own record lists a doubt.", "r²SCAN+rVV10": -1.72, "HSE06-D3(BJ)": -1.87, "rev-vdW-DF2": -1.2, "RPBE": -0.55, "ωB97M-V": -1.59}, {"member": "(111)B-2×2, at two atoms of one trimer (bare As and bare As)", "note": "In its lowest product a fragment is also bonded to a further atom of the surface, and other members may have missed such a form.", "r²SCAN+rVV10": -1.06, "HSE06-D3(BJ)": -1.32, "rev-vdW-DF2": -0.77, "RPBE": 0.02}], "agreement": {"margin": 0.03, "all methods but RPBE": {"on_each_member's_sign": {"agree": 6, "disagree": 0}, "on_each_pair's_order": {"agree": 12, "disagree": 0, "too_close_to_tell": 3}}, "all methods": {"on_each_member's_sign": {"agree": 4, "disagree": 0, "too_close_to_tell": 2}, "on_each_pair's_order": {"agree": 11, "disagree": 2, "too_close_to_tell": 2}}, "HSE06-D3(BJ) against r²SCAN+rVV10": {"on_each_member's_sign": {"agree": 6, "disagree": 0}, "on_each_pair's_order": {"agree": 13, "disagree": 0, "too_close_to_tell": 2}, "mean_difference": -0.195, "mean_absolute_difference_as_percent_of_the_mean_size": 14.9, "mean_absolute_difference_in_changes_between_members_as_percent_of_their_mean_size": 18.5}, "rev-vdW-DF2 against r²SCAN+rVV10": {"on_each_member's_sign": {"agree": 6, "disagree": 0}, "on_each_pair's_order": {"agree": 12, "disagree": 0, "too_close_to_tell": 3}, "mean_difference": 0.34, "mean_absolute_difference_as_percent_of_the_mean_size": 26.0, "mean_absolute_difference_in_changes_between_members_as_percent_of_their_mean_size": 34.7}, "ωB97M-V against r²SCAN+rVV10": {"on_each_member's_sign": {"agree": 3, "disagree": 0}, "on_each_pair's_order": {"agree": 3, "disagree": 0}, "mean_difference": 0.02, "mean_absolute_difference_as_percent_of_the_mean_size": 4.8, "mean_absolute_difference_in_changes_between_members_as_percent_of_their_mean_size": 26.2}, "RPBE against r²SCAN+rVV10": {"on_each_member's_sign": {"agree": 4, "disagree": 0, "too_close_to_tell": 2}, "on_each_pair's_order": {"agree": 11, "disagree": 1, "too_close_to_tell": 3}, "mean_difference": 1.04, "mean_absolute_difference_as_percent_of_the_mean_size": 79.3, "mean_absolute_difference_in_changes_between_members_as_percent_of_their_mean_size": 44.8}}}]}